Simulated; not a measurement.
{"material": "amorphous Y₀.₆Ga₀.₄O₁.₅ on Ge", "family": "amorphous insulators on silicon, germanium and other cubic channels", "design": {"channel": "Ge", "host": "Y", "guest": "Ga", "share": 0.4, "nitrogen": 0}, "what": "one periodic stack of amorphous Y₀.₆Ga₀.₄O₁.₅ and Ge(001), with two interfaces", "formula": "Ga21Y31Ge88O94", "method": "A stack is periodic, with two abrupt interfaces on Ge(001), and has no native oxide, interlayer, hydrogen or fixed charge. The insulator has just enough extra anions to take the electrons of the faces' cut bonds. The insulator was melted and quenched between the faces by the learned potential PET-MAD, with every mass set to 25 u, under restraints that keep the channel whole, its back bonds free of anions, the anions apart and the film unpolarised. Then r²SCAN relaxed it for up to about eight steps at one k-point, with the channel's inner planes held, and lined up the two sides by the potentials at their atoms. The insulator's edges are medians over 6 cells of the glass alone, which PET-MAD quenched and r²SCAN relaxed. They are from PBE0 with 1/ε∞ of exact exchange, in one snapshot of PET-MAD's zero-point and 300 K vibrations. The channel's edges are HSE06's at r²SCAN's lattice, with the valence edge raised as spin–orbit coupling raises r²SCAN's. The code is our DFT code, but for the channel's lattice and spin–orbit shift and the glass's ε∞, which are VASP's.", "check_against_measurements": {"summary": "This method failed its check, against internal photoemission from one group on 12 channels and photoemission from seven groups on silicon. Between channels, a change in the insulator's conduction edge over the channel's valence edge was 0.68 eV off (root mean square), where 0.5 was allowed and predicting no change gives 0.70. A change of insulator was 0.69 eV off for electrons, against 0.64, and 0.87 for holes, against 0.92. Without silica, both were about twice as far off as predicting no change. Against internal photoemission, the conduction edges of insulators other than silica lay 0.5 eV too low on silicon, on average, and 0.5 eV too high on germanium. Barriers for holes were 0.7 eV too high on average, and Al₂O₃'s and HfO₂'s on silicon 0.9 to 2.3 eV too high. Nine of the alloy channels weren't compared, SiGe among them. The channel's gap, which the barrier for electrons subtracts, is unchecked, as are the density, the permittivity and the bonds.", "properties": {}}, "caveats": ["The potential feels no long-range field, and it sets where the ions near the interface end up, and so the interface's dipole. Melting eight pairs again in r²SCAN moved their mean barriers by up to 0.7 eV, and the standard errors leave that out.", "A stack has a gap if r²SCAN gives it over 0.3 eV at its one k-point. The others are averaged in, and the mean is unsound if they are the majority.", "By our own rule, a cell is partly crystallised if its cations' strongest Bragg peak is over half a perfect crystal's. Glassy ones have 0.15 to 0.4 of it, and some lie between.", "The hybrid's gaps of these glasses can miss those of real films by about 2 eV either way. Silica's is 9.9 eV against a measured 8.9 (Afanas'ev and Stesmans, 2000)."], "this_stack": {"electron_barrier_ev": 2.271, "hole_barrier_ev": 2.592, "r2scan_gap_at_one_k_point_ev": 0.839}, "mean_of_all_stacks": {"electron_barrier_ev": 1.95, "hole_barrier_ev": 2.913, "percent_with_a_gap": 100.0}, "partly_crystallised": false, "strongest_bragg_peak_of_the_cations": 0.152, "mean_atom_of_the_channel_faces": {"bonds_to_insulator_anions": 2.0, "bonds_to_insulator_cations": 0.0, "bonds_along_the_face": 0.0, "share_with_under_four_bonds": 0.0}, "largest_force_left_ev_angstrom": 0.086, "quench_ps": 14.7, "structure_from_learned_potential": {"lattice_angstrom": [[11.361, 0.0, 0.0], [0.0, 11.361, 0.0], [0.0, 0.0, 33.389]], "sites_fractional": [["Ge", 0.9797, 0.9777, 0.4285], ["Ge", 0.2707, 0.2475, 0.4336], ["Ge", 0.9814, 0.4903, 0.4274], ["Ge", 0.2754, 0.7589, 0.4302], ["Ge", 0.4805, 0.9772, 0.4195], ["Ge", 0.7867, 0.2688, 0.4272], ["Ge", 0.4836, 0.469, 0.4272], ["Ge", 0.7668, 0.7615, 0.4276], ["Ge", 0.1279, 0.3683, 0.39], ["Ge", 0.372, 0.1268, 0.3825], ["Ge", 0.1268, 0.8663, 0.3876], ["Ge", 0.3798, 0.62, 0.3853], ["Ge", 0.6308, 0.3659, 0.3858], ["Ge", 0.8823, 0.1217, 0.3834], ["Ge", 0.6265, 0.8648, 0.382], ["Ge", 0.8764, 0.6252, 0.383], ["Ge", 0.0055, 0.2517, 0.3422], ["Ge", 0.2447, 0.9982, 0.3422], ["Ge", 0.0021, 0.7497, 0.3414], ["Ge", 0.2473, 0.4966, 0.3437], ["Ge", 0.5021, 0.2484, 0.3411], ["Ge", 0.7486, 0.0001, 0.3415], ["Ge", 0.4993, 0.7445, 0.3404], ["Ge", 0.7469, 0.5005, 0.3419], ["Ge", 0.125, 0.125, 0.2977], ["Ge", 0.375, 0.375, 0.2977], ["Ge", 0.125, 0.625, 0.2977], ["Ge", 0.375, 0.875, 0.2977], ["Ge", 0.625, 0.125, 0.2977], ["Ge", 0.875, 0.375, 0.2977], ["Ge", 0.625, 0.625, 0.2977], ["Ge", 0.875, 0.875, 0.2977], ["Ge", 0.0, 0.0, 0.2552], ["Ge", 0.25, 0.25, 0.2552], ["Ge", 0.0, 0.5, 0.2552], ["Ge", 0.25, 0.75, 0.2552], ["Ge", 0.5, 0.0, 0.2552], ["Ge", 0.75, 0.25, 0.2552], ["Ge", 0.5, 0.5, 0.2552], ["Ge", 0.75, 0.75, 0.2552], ["Ge", 0.125, 0.375, 0.2127], ["Ge", 0.375, 0.125, 0.2127], ["Ge", 0.125, 0.875, 0.2127], ["Ge", 0.375, 0.625, 0.2127], ["Ge", 0.625, 0.375, 0.2127], ["Ge", 0.875, 0.125, 0.2127], ["Ge", 0.625, 0.875, 0.2127], ["Ge", 0.875, 0.625, 0.2127], ["Ge", 0.0, 0.25, 0.1701], ["Ge", 0.25, 0.0, 0.1701], ["Ge", 0.0, 0.75, 0.1701], ["Ge", 0.25, 0.5, 0.1701], ["Ge", 0.5, 0.25, 0.1701], ["Ge", 0.75, 0.0, 0.1701], ["Ge", 0.5, 0.75, 0.1701], ["Ge", 0.75, 0.5, 0.1701], ["Ge", 0.125, 0.125, 0.1276], ["Ge", 0.375, 0.375, 0.1276], ["Ge", 0.125, 0.625, 0.1276], ["Ge", 0.375, 0.875, 0.1276], ["Ge", 0.625, 0.125, 0.1276], ["Ge", 0.875, 0.375, 0.1276], ["Ge", 0.625, 0.625, 0.1276], ["Ge", 0.875, 0.875, 0.1276], ["Ge", 0.9973, 0.0034, 0.0808], ["Ge", 0.2505, 0.249, 0.0876], ["Ge", 0.0013, 0.4998, 0.0836], ["Ge", 0.2486, 0.7526, 0.0828], ["Ge", 0.5035, 0.997, 0.0843], ["Ge", 0.7559, 0.2468, 0.0818], ["Ge", 0.5029, 0.4988, 0.0866], ["Ge", 0.7519, 0.7502, 0.0866], ["Ge", 0.1364, 0.3744, 0.044], ["Ge", 0.3726, 0.1256, 0.046], ["Ge", 0.1215, 0.874, 0.0376], ["Ge", 0.3883, 0.63, 0.0447], ["Ge", 0.6245, 0.3743, 0.0437], ["Ge", 0.8791, 0.1326, 0.0321], ["Ge", 0.639, 0.8778, 0.0429], ["Ge", 0.869, 0.6251, 0.0433], ["Ge", 0.0365, 0.2551, 0.9924], ["Ge", 0.2353, 0.0274, 0.0007], ["Ge", 0.9745, 0.7578, 0.9973], ["Ge", 0.29, 0.4797, 0.0064], ["Ge", 0.4864, 0.2582, 0.0039], ["Ge", 0.7637, 0.9794, 0.9917], ["Ge", 0.5303, 0.7361, 0.0024], ["Ge", 0.7271, 0.5166, 0.0016], ["O", 0.8566, 0.0097, 0.5397], ["O", 0.5389, 0.4938, 0.8953], ["O", 0.396, 0.1179, 0.8922], ["Y", 0.9781, 0.1393, 0.8301], ["Y", 0.7237, 0.9839, 0.5875], ["O", 0.137, 0.3156, 0.582], ["Y", 0.9974, 0.1916, 0.6115], ["O", 0.1221, 0.2087, 0.6645], ["O", 0.3768, 0.8772, 0.4454], ["Y", 0.3848, 0.1809, 0.8285], ["O", 0.1021, 0.0763, 0.5617], ["O", 0.7555, 0.2085, 0.4754], ["O", 0.5732, 0.2877, 0.6155], ["O", 0.492, 0.7937, 0.9562], ["O", 0.1384, 0.5582, 0.8043], ["O", 0.3437, 0.8379, 0.5737], ["O", 0.5114, 0.4411, 0.7813], ["Y", 0.5824, 0.6775, 0.906], ["Ga", 0.5867, 0.7718, 0.7962], ["O", 0.4846, 0.5573, 0.5662], ["Y", 0.4939, 0.9852, 0.9286], ["Y", 0.1508, 0.5115, 0.6114], ["O", 0.8473, 0.2638, 0.7004], ["O", 0.9472, 0.9643, 0.7312], ["O", 0.4788, 0.1341, 0.6908], ["O", 0.0158, 0.4105, 0.7314], ["Ga", 0.852, 0.4592, 0.5821], ["O", 0.0269, 0.0031, 0.8882], ["Y", 0.6306, 0.6041, 0.5182], ["Ga", 0.7889, 0.6459, 0.8431], ["Y", 0.1526, 0.2578, 0.7292], ["Y", 0.9365, 0.8415, 0.9072], ["O", 0.8869, 0.6582, 0.8012], ["Y", 0.6744, 0.208, 0.6691], ["O", 0.7944, 0.4586, 0.9602], ["Y", 0.4527, 0.3206, 0.9108], ["Y", 0.6743, 0.0581, 0.7679], ["O", 0.0939, 0.5215, 0.8899], ["O", 0.5479, 0.9697, 0.6258], ["Y", 0.4515, 0.9133, 0.5123], ["O", 0.2477, 0.5889, 0.5527], ["O", 0.9774, 0.9458, 0.8105], ["O", 0.1049, 0.6892, 0.6195], ["Y", 0.7643, 0.6772, 0.6545], ["Y", 0.3283, 0.5261, 0.7872], ["Y", 0.1353, 0.8609, 0.6004], ["O", 0.809, 0.1152, 0.6302], ["Y", 0.091, 0.6602, 0.517], ["O", 0.4365, 0.8312, 0.798], ["O", 0.5007, 0.8413, 0.8816], ["O", 0.8863, 0.8813, 0.9763], ["O", 0.8812, 0.3802, 0.4458], ["Ga", 0.1658, 0.0528, 0.6654], ["O", 0.2266, 0.5394, 0.9636], ["O", 0.5736, 0.6477, 0.6664], ["Ga", 0.4021, 0.9699, 0.6031], ["Y", 0.6243, 0.4315, 0.8361], ["O", 0.5231, 0.5039, 0.4771], ["O", 0.6867, 0.9868, 0.9472], ["O", 0.3297, 0.5005, 0.64], ["Y", 0.4563, 0.2676, 0.7379], ["Y", 0.9655, 0.477, 0.7933], ["O", 0.8466, 0.8952, 0.4459], ["O", 0.775, 0.4223, 0.7783], ["O", 0.2699, 0.1574, 0.4755], ["O", 0.3116, 0.9852, 0.9577], ["O", 0.6486, 0.2468, 0.7372], ["O", 0.1392, 0.1385, 0.9752], ["O", 0.7951, 0.5147, 0.693], ["Ga", 0.3717, 0.816, 0.8491], ["Ga", 0.0486, 0.3744, 0.5387], ["O", 0.0219, 0.0384, 0.4741], ["O", 0.7396, 0.4408, 0.5352], ["O", 0.006, 0.5721, 0.4697], ["O", 0.9539, 0.4052, 0.6316], ["O", 0.0514, 0.1604, 0.772], ["Ga", 0.1727, 0.3252, 0.8502], ["O", 0.5481, 0.0207, 0.4647], ["O", 0.6249, 0.9197, 0.5347], ["O", 0.5254, 0.195, 0.9583], ["Ga", 0.1628, 0.4334, 0.9296], ["O", 0.6027, 0.6846, 0.7497], ["O", 0.0622, 0.8377, 0.5383], ["O", 0.8123, 0.491, 0.86], ["O", 0.2465, 0.3194, 0.9043], ["O", 0.1932, 0.0222, 0.7171], ["O", 0.9904, 0.6933, 0.9495], ["O", 0.8308, 0.7796, 0.7035], ["Ga", 0.495, 0.7179, 0.7086], ["O", 0.6606, 0.1695, 0.5457], ["O", 0.4133, 0.0799, 0.5618], ["Y", 0.6449, 0.5011, 0.7341], ["Ga", 0.7617, 0.2844, 0.5259], ["Y", 0.5387, 0.4817, 0.6242], ["Ga", 0.0108, 0.9882, 0.5267], ["Y", 0.2451, 0.1953, 0.5391], ["O", 0.4719, 0.7265, 0.5147], ["O", 0.0283, 0.3541, 0.9503], ["O", 0.2357, 0.6959, 0.4752], ["O", 0.5373, 0.2775, 0.855], ["O", 0.7171, 0.7062, 0.4725], ["O", 0.6266, 0.656, 0.8351], ["O", 0.1754, 0.3689, 0.5056], ["O", 0.4077, 0.3103, 0.5452], ["Y", 0.3527, 0.4593, 0.5127], ["Y", 0.908, 0.5251, 0.9155], ["O", 0.1814, 0.1597, 0.8471], ["O", 0.1912, 0.9154, 0.7875], ["O", 0.2731, 0.9763, 0.634], ["O", 0.315, 0.6618, 0.8469], ["O", 0.2941, 0.397, 0.731], ["Y", 0.351, 0.9778, 0.7556], ["Ga", 0.9151, 0.4093, 0.6866], ["O", 0.2553, 0.9176, 0.8669], ["O", 0.7941, 0.7094, 0.8949], ["O", 0.6299, 0.627, 0.9799], ["O", 0.018, 0.3362, 0.8365], ["O", 0.8098, 0.1693, 0.7954], ["O", 0.3074, 0.3691, 0.8254], ["Ga", 0.5387, 0.9881, 0.6806], ["Ga", 0.3624, 0.491, 0.6927], ["Y", 0.8715, 0.8179, 0.7648], ["O", 0.366, 0.3734, 0.4469], ["O", 0.3713, 0.6237, 0.7248], ["Ga", 0.3826, 0.6842, 0.5585], ["O", 0.3056, 0.1757, 0.7641], ["O", 0.0607, 0.7599, 0.8639], ["O", 0.7069, 0.8798, 0.7919], ["O", 0.4609, 0.8756, 0.7092], ["Ga", 0.1556, 0.6312, 0.8533], ["O", 0.794, 0.8451, 0.6228], ["Ga", 0.8029, 0.2775, 0.7542], ["Y", 0.8656, 0.952, 0.6732], ["Y", 0.208, 0.0778, 0.9053], ["O", 0.3897, 0.373, 0.9833], ["Ga", 0.5202, 0.2173, 0.5689], ["O", 0.4988, 0.0845, 0.7852], ["Ga", 0.1143, 0.8985, 0.8379], ["Y", 0.7291, 0.0137, 0.4912], ["O", 0.6899, 0.0211, 0.7002], ["O", 0.7334, 0.5419, 0.6064], ["Ga", 0.0776, 0.0039, 0.7589], ["O", 0.9076, 0.2941, 0.5544], ["O", 0.9955, 0.5199, 0.5584], ["O", 0.5154, 0.4148, 0.6911], ["O", 0.0344, 0.9896, 0.6394]]}, "structure_after_r2scan": {"lattice_angstrom": [[11.361, 0.0, 0.0], [0.0, 11.361, 0.0], [0.0, 0.0, 33.389]], "sites_fractional": [["Ge", 0.9754, 0.9796, 0.4257], ["Ge", 0.2712, 0.2535, 0.4313], ["Ge", 0.98, 0.4936, 0.4251], ["Ge", 0.2756, 0.758, 0.4291], ["Ge", 0.4777, 0.9779, 0.4177], ["Ge", 0.7861, 0.2709, 0.425], ["Ge", 0.4856, 0.4738, 0.4267], ["Ge", 0.7632, 0.7607, 0.4272], ["Ge", 0.1271, 0.3711, 0.3895], ["Ge", 0.3706, 0.1283, 0.3816], ["Ge", 0.1251, 0.8652, 0.3875], ["Ge", 0.3808, 0.6214, 0.3845], ["Ge", 0.6291, 0.3679, 0.3853], ["Ge", 0.8805, 0.1235, 0.3815], ["Ge", 0.6238, 0.8643, 0.3817], ["Ge", 0.8733, 0.6268, 0.3819], ["Ge", 0.006, 0.2533, 0.3412], ["Ge", 0.2438, 0.9975, 0.3416], ["Ge", 0.0013, 0.7498, 0.3405], ["Ge", 0.2479, 0.497, 0.3428], ["Ge", 0.5019, 0.2486, 0.3403], ["Ge", 0.7472, 0.9991, 0.3407], ["Ge", 0.4989, 0.7446, 0.3392], ["Ge", 0.7459, 0.5005, 0.3408], ["Ge", 0.125, 0.125, 0.2977], ["Ge", 0.375, 0.375, 0.2977], ["Ge", 0.125, 0.625, 0.2977], ["Ge", 0.375, 0.875, 0.2977], ["Ge", 0.625, 0.125, 0.2977], ["Ge", 0.875, 0.375, 0.2977], ["Ge", 0.625, 0.625, 0.2977], ["Ge", 0.875, 0.875, 0.2977], ["Ge", 0.0, 0.0, 0.2552], ["Ge", 0.25, 0.25, 0.2552], ["Ge", 0.0, 0.5, 0.2552], ["Ge", 0.25, 0.75, 0.2552], ["Ge", 0.5, 0.0, 0.2552], ["Ge", 0.75, 0.25, 0.2552], ["Ge", 0.5, 0.5, 0.2552], ["Ge", 0.75, 0.75, 0.2552], ["Ge", 0.125, 0.375, 0.2127], ["Ge", 0.375, 0.125, 0.2127], ["Ge", 0.125, 0.875, 0.2127], ["Ge", 0.375, 0.625, 0.2127], ["Ge", 0.625, 0.375, 0.2127], ["Ge", 0.875, 0.125, 0.2127], ["Ge", 0.625, 0.875, 0.2127], ["Ge", 0.875, 0.625, 0.2127], ["Ge", 0.0, 0.25, 0.1701], ["Ge", 0.25, 0.0, 0.1701], ["Ge", 0.0, 0.75, 0.1701], ["Ge", 0.25, 0.5, 0.1701], ["Ge", 0.5, 0.25, 0.1701], ["Ge", 0.75, 0.0, 0.1701], ["Ge", 0.5, 0.75, 0.1701], ["Ge", 0.75, 0.5, 0.1701], ["Ge", 0.125, 0.125, 0.1276], ["Ge", 0.375, 0.375, 0.1276], ["Ge", 0.125, 0.625, 0.1276], ["Ge", 0.375, 0.875, 0.1276], ["Ge", 0.625, 0.125, 0.1276], ["Ge", 0.875, 0.375, 0.1276], ["Ge", 0.625, 0.625, 0.1276], ["Ge", 0.875, 0.875, 0.1276], ["Ge", 0.9958, 0.0037, 0.0806], ["Ge", 0.25, 0.2494, 0.0874], ["Ge", 0.0004, 0.5005, 0.0838], ["Ge", 0.2476, 0.7532, 0.0828], ["Ge", 0.5013, 0.9988, 0.0845], ["Ge", 0.7535, 0.2488, 0.0819], ["Ge", 0.501, 0.5, 0.0859], ["Ge", 0.7512, 0.7506, 0.0864], ["Ge", 0.1346, 0.3751, 0.0439], ["Ge", 0.3712, 0.1265, 0.0447], ["Ge", 0.1199, 0.8744, 0.0366], ["Ge", 0.3847, 0.6309, 0.0433], ["Ge", 0.6218, 0.3751, 0.0421], ["Ge", 0.8756, 0.1334, 0.0319], ["Ge", 0.6346, 0.8779, 0.043], ["Ge", 0.8672, 0.624, 0.0424], ["Ge", 0.0352, 0.2538, 0.9932], ["Ge", 0.2326, 0.0283, 0.9995], ["Ge", 0.9682, 0.7608, 0.9967], ["Ge", 0.2839, 0.4815, 0.0052], ["Ge", 0.481, 0.2611, 0.0019], ["Ge", 0.7572, 0.9813, 0.9921], ["Ge", 0.5278, 0.7381, 0.0016], ["Ge", 0.7241, 0.5185, 1.0], ["O", 0.852, 0.0134, 0.5377], ["O", 0.5279, 0.4995, 0.8932], ["O", 0.3862, 0.1219, 0.8891], ["Y", 0.9629, 0.1469, 0.8265], ["Y", 0.7141, 0.996, 0.5847], ["O", 0.1291, 0.3251, 0.581], ["Y", 0.9871, 0.1969, 0.608], ["O", 0.1072, 0.2144, 0.6644], ["O", 0.3726, 0.8801, 0.4438], ["Y", 0.3656, 0.1899, 0.8249], ["O", 0.1004, 0.08, 0.5589], ["O", 0.7507, 0.2108, 0.4726], ["O", 0.5671, 0.3031, 0.6124], ["O", 0.4886, 0.7981, 0.9558], ["O", 0.1208, 0.5675, 0.8024], ["O", 0.3355, 0.8491, 0.571], ["O", 0.4943, 0.4542, 0.779], ["Y", 0.5697, 0.6828, 0.9044], ["Ga", 0.5704, 0.7796, 0.7939], ["O", 0.4722, 0.5636, 0.564], ["Y", 0.4858, 0.9903, 0.9266], ["Y", 0.1464, 0.5242, 0.6067], ["O", 0.8327, 0.2715, 0.6988], ["O", 0.931, 0.9731, 0.7291], ["O", 0.4693, 0.1477, 0.685], ["O", 0.9938, 0.4278, 0.727], ["Ga", 0.8384, 0.4806, 0.581], ["O", 0.0169, 0.0053, 0.8859], ["Y", 0.6279, 0.6109, 0.521], ["Ga", 0.775, 0.6573, 0.8409], ["Y", 0.1306, 0.2741, 0.7273], ["Y", 0.923, 0.8495, 0.9071], ["O", 0.8695, 0.669, 0.798], ["Y", 0.6625, 0.2185, 0.6662], ["O", 0.7871, 0.464, 0.9571], ["Y", 0.4416, 0.3244, 0.9082], ["Y", 0.6566, 0.0692, 0.7653], ["O", 0.0813, 0.5219, 0.8885], ["O", 0.5382, 0.9785, 0.6232], ["Y", 0.4481, 0.9228, 0.5109], ["O", 0.241, 0.5975, 0.5503], ["O", 0.9593, 0.9523, 0.8087], ["O", 0.0962, 0.7004, 0.6116], ["Y", 0.743, 0.6941, 0.6512], ["Y", 0.3111, 0.5363, 0.7846], ["Y", 0.1264, 0.8761, 0.5958], ["O", 0.7991, 0.1265, 0.6276], ["Y", 0.0839, 0.6664, 0.5152], ["O", 0.4195, 0.8368, 0.7964], ["O", 0.4859, 0.8453, 0.8804], ["O", 0.8803, 0.8852, 0.9766], ["O", 0.8801, 0.3829, 0.443], ["Ga", 0.153, 0.0587, 0.6643], ["O", 0.2175, 0.5402, 0.9626], ["O", 0.5532, 0.6622, 0.6628], ["Ga", 0.392, 0.982, 0.6009], ["Y", 0.6081, 0.4419, 0.8332], ["O", 0.5225, 0.5104, 0.4764], ["O", 0.6806, 0.9898, 0.9474], ["O", 0.319, 0.5132, 0.6371], ["Y", 0.4369, 0.2743, 0.7332], ["Y", 0.9478, 0.4886, 0.791], ["O", 0.8428, 0.897, 0.4426], ["O", 0.7582, 0.4349, 0.7747], ["O", 0.2657, 0.1667, 0.4737], ["O", 0.3058, 0.9902, 0.9555], ["O", 0.6304, 0.2588, 0.7344], ["O", 0.1337, 0.1368, 0.9747], ["O", 0.7626, 0.5156, 0.684], ["Ga", 0.3559, 0.8212, 0.848], ["Ga", 0.0399, 0.3784, 0.5364], ["O", 0.0117, 0.0476, 0.4705], ["O", 0.7399, 0.4373, 0.536], ["O", 0.0028, 0.5812, 0.4662], ["O", 0.9232, 0.4095, 0.6263], ["O", 0.0369, 0.1649, 0.7685], ["Ga", 0.156, 0.3337, 0.8483], ["O", 0.5461, 0.024, 0.4622], ["O", 0.6215, 0.9264, 0.5319], ["O", 0.5167, 0.1993, 0.9556], ["Ga", 0.151, 0.435, 0.929], ["O", 0.5878, 0.6949, 0.7467], ["O", 0.0598, 0.8469, 0.5329], ["O", 0.8005, 0.5021, 0.8568], ["O", 0.2368, 0.3269, 0.9013], ["O", 0.1774, 0.0059, 0.7141], ["O", 0.9795, 0.6989, 0.9482], ["O", 0.8178, 0.7866, 0.7005], ["Ga", 0.4785, 0.7299, 0.7063], ["O", 0.6555, 0.1748, 0.5438], ["O", 0.4083, 0.0903, 0.5592], ["Y", 0.6248, 0.5096, 0.7313], ["Ga", 0.7652, 0.2825, 0.5241], ["Y", 0.5238, 0.4938, 0.6226], ["Ga", 0.006, 0.9981, 0.5232], ["Y", 0.2395, 0.2062, 0.5375], ["O", 0.4702, 0.7357, 0.5139], ["O", 0.0232, 0.3498, 0.951], ["O", 0.2372, 0.6894, 0.4735], ["O", 0.5178, 0.2879, 0.8508], ["O", 0.7171, 0.7085, 0.4731], ["O", 0.6127, 0.6653, 0.8328], ["O", 0.1702, 0.3791, 0.5043], ["O", 0.4019, 0.3202, 0.5421], ["Y", 0.3459, 0.4706, 0.5097], ["Y", 0.8952, 0.5386, 0.9126], ["O", 0.1656, 0.1673, 0.8456], ["O", 0.176, 0.9261, 0.7881], ["O", 0.2615, 0.9906, 0.6307], ["O", 0.2994, 0.6665, 0.8454], ["O", 0.2757, 0.4086, 0.7281], ["Y", 0.3331, 0.9815, 0.7537], ["Ga", 0.8911, 0.4182, 0.6827], ["O", 0.2395, 0.9203, 0.8664], ["O", 0.7813, 0.7182, 0.8931], ["O", 0.6255, 0.6289, 0.9791], ["O", 0.0028, 0.3435, 0.8322], ["O", 0.7937, 0.1803, 0.7928], ["O", 0.2857, 0.3753, 0.82], ["Ga", 0.5265, 0.999, 0.6779], ["Ga", 0.3454, 0.5035, 0.6904], ["Y", 0.852, 0.8283, 0.762], ["O", 0.3633, 0.3816, 0.4439], ["O", 0.3547, 0.6359, 0.7224], ["Ga", 0.3746, 0.6949, 0.5562], ["O", 0.2861, 0.1811, 0.7585], ["O", 0.0429, 0.7632, 0.863], ["O", 0.6869, 0.891, 0.7887], ["O", 0.4477, 0.8882, 0.707], ["Ga", 0.1402, 0.6363, 0.8521], ["O", 0.7817, 0.8585, 0.6207], ["Ga", 0.7839, 0.2885, 0.7519], ["Y", 0.8541, 0.9634, 0.6707], ["Y", 0.1986, 0.0816, 0.9032], ["O", 0.3828, 0.3751, 0.9819], ["Ga", 0.516, 0.2296, 0.5658], ["O", 0.4801, 0.0953, 0.7813], ["Ga", 0.095, 0.9057, 0.8378], ["Y", 0.7277, 0.0158, 0.4885], ["O", 0.677, 0.0315, 0.6979], ["O", 0.7174, 0.5807, 0.5955], ["Ga", 0.0637, 0.0075, 0.7566], ["O", 0.9158, 0.2756, 0.5458], ["O", 0.9849, 0.5245, 0.5552], ["O", 0.4957, 0.4262, 0.6886], ["O", 0.0227, 0.9996, 0.636]]}, "definitions": "The barrier for holes is the channel's valence edge less the insulator's, and that for electrons is the insulator's conduction edge less the channel's. By our own rule, the glass's valence edge passes over one filled level for every 20 anions, which in oxides usually puts it 0.2 to 0.7 eV under the highest, and with nitrogen can put it further. Its conduction edge passes over up to as many empty levels that are spread over fewer than ten atoms.", "run_times": ["r²SCAN and HSE06 on the channel's crystal in our DFT code (8 atoms): 44 s on 16 vCPUs (Intel Xeon).", "melt, quench and vibrations of the glass with PET-MAD, 6 runs (105 atoms): 2,072 to 2,583 s each on 4 vCPUs (AMD EPYC).", "r²SCAN relaxation of the glass in our DFT code, 6 runs (105 atoms): 153 to 570 s each on 16 vCPUs (AMD EPYC, Intel Xeon).", "levels of the glass in our DFT code, once with HSE06 and twice with dielectric-dependent PBE0, 6 runs (105 atoms): 259 to 563 s each on 16 vCPUs (AMD EPYC, Intel Xeon).", "melt and quench of the insulator on the channel with PET-MAD, 10 runs (234 atoms): 1,064 to 2,291 s each on 16 vCPUs (AMD EPYC).", "r²SCAN relaxation of the stack in our DFT code, 10 runs (234 atoms): 254 to 407 s each on 16 vCPUs (AMD EPYC, Intel Xeon)."]}